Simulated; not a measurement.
{"material": "amorphous SiO₂/largely crystalline HfO₂ with an oxide layer of 50% Dy and 50% Gd", "family": "dipole layers between amorphous silica and largely crystalline hafnia", "design": {"dopant": "Dy", "codopant": "Gd", "share": 50}, "added_cations_1e14_per_cm2": {"Dy": 3.63, "Gd": 3.63}, "method": "Learned potentials made this structure. NEP89 quenched the two films, and PET-MAD relaxed them, and then, with every mass set to 25 u, melted the middle of the stack at 5000 K, held it at 3200 K for 4.5 ps, cooled it to 1400 K in 9 ps and then to 100 K, and relaxed it. r²SCAN in VASP at 420 eV (PAW, Γ point, dipole correction) then relaxed it for up to 12 steps, towards 0.12 eV/Å. Atoms tagged 0 stayed where the potentials put them, and those tagged 2 moved as one body. A threshold shift is the vacuum step of a blank, which is the same stack with a layer of HfO₂, less this stack's. The learned potential is poor for open 4f shells, so it melted Y in place of Dy, and only the DFT relaxation tells the two apart. There Dy is trivalent, with its 4f electrons held in the core, so their levels are left out of the gap. The learned potential is poor for open 4f shells, so it melted Y in place of Gd, and only the DFT relaxation tells the two apart. There Gd is trivalent, with its 4f electrons held in the core, so their levels are left out of the gap. Our DFT code has no PAW file of Eu, Gd or Yb with 4f in the core, so VASP calculated these cells. The undoped ones are our DFT code's.", "check_against_measurements": "This method missed its check: for six elements, differences between mean shifts were 0.32 V off, where 0.25 was allowed and predicting no change gives 0.44. That supports a large change's direction, and not its size. The other quantities are unchecked. Measured with Dy alone, in other stacks: about −0.25 V from a 1 nm cap, of which an unknown share reached the interface (Van Elshocht et al., Journal of Vacuum Science and Technology B 27, 209, 2009). Measured with Gd alone, in other stacks: about −0.35 V from a cap of unknown dose, though +0.11 V without the gate's silicon overlayer (Caraveo-Frescas et al., Applied Physics Letters, 2012).", "limits": "There is no silicon channel, gate metal or fixed charge, and the layer was put at the interface by hand. The potentials have no explicit long-range electrostatics. PET-MAD's energies favour large dipoles more than r²SCAN's do, so it probably exaggerates differences between layers. The slab's free faces can set its gap. The melt's height is fixed by an assumed volume for each oxide, which the added thickness mostly repeats.", "note": "This is one small glass. Its step scatters from glass to glass by 0.6 to 1.2 V, depending on the layer, so only the mean of many is a prediction. A state's shares are of its weight inside VASP's PAW spheres, and another division would give other shares.", "caution": "Some of these results are doubtful; see the notes after them.", "zero_of_the_shifts": "The blank only adds HfO₂ to HfO₂, which should shift nothing, yet its vacuum step lies 0.26 ± 0.05 V from that of the stack with no layer, for an unknown cause. So the zero of these shifts is unsure by about that much, and those from the blank were mostly more negative than the measured ones.", "threshold_shift_of_all_cells_V": {"mean": -0.397, "standard_error": 0.07, "cells": 128, "mean_from_the_stack_with_no_layer": -0.133}, "r2SCAN": {"vacuum_step_hafnia_less_silica_eV": -2.324, "slab_gap_eV": 3.705, "highest_filled_state_shares": {"O": 0.95, "Si": 0.0, "Hf": 0.0, "Gd": 0.05, "Dy": 0.0}, "lowest_empty_state_shares": {"O": 0.14, "Si": 0.0, "Hf": 0.84, "Gd": 0.0, "Dy": 0.01}, "threshold_shift_V": 0.418, "largest_force_left_eV_per_angstrom": 0.101, "dopants": {"Dy": {"effective_coordination_number": 5.28, "oxygen_bond_angstrom": 2.262, "share_of_its_oxygens_on_Si": 0.42, "share_of_its_oxygens_on_Hf": 0.68}, "Gd": {"effective_coordination_number": 5.0, "oxygen_bond_angstrom": 2.237, "share_of_its_oxygens_on_Si": 0.55, "share_of_its_oxygens_on_Hf": 0.5}}, "Si_O_Si_bridges": 40, "oxygens_on_one_Si": 16, "O_O_bonds": 0}, "structure_from_the_learned_potentials": {"cell_angstrom": [10.5, 10.5, 29.0], "elements": "O O O O O Si O Si O O O O Si O Si O Si O Si O O O O Si O Si Si Si O Si O O O Si O Si Si O Si Si O O Si O O Si O Si O O O O O O O Si Si O O O O Si O O O O O O Si O O Si O Hf O O O O Hf Hf O O Hf O O Hf O O Hf O Hf O O O O O Hf O Hf O O O O O O O Hf O O O Hf Hf Hf O O Hf O Hf Hf O O O Hf Hf Hf O O O O O O Hf Hf Hf O O Hf O O O O O O Hf O O O Gd Dy Dy Gd O Gd O O Dy Gd O Dy O O O O O", "tags": "00010111010101100110000000010110111000000010110111001100010111111011110112222121121122112121222212112222122121122112121222111122211211121111121211111111111111111111", "positions_angstrom": [[1.98, 3.914, 7.798], [7.871, 2.614, 7.915], [5.545, 5.747, 6.419], [4.264, 6.789, 8.602], [4.013, 0.08, 5.839], [5.04, 1.121, 12.557], [5.617, 5.454, 10.446], [2.752, 4.768, 11.686], [9.98, 6.447, 5.038], [1.456, 1.109, 12.845], [4.756, 4.007, 8.187], [3.497, 8.001, 12.388], [0.583, 4.335, 8.527], [5.363, 8.321, 10.388], [4.465, 5.286, 9.27], [0.914, 9.46, 8.777], [7.845, 2.907, 6.3], [6.724, 6.808, 15.804], [2.121, 10.424, 9.362], [8.814, 4.104, 5.779], [8.344, 1.584, 5.465], [6.611, 7.559, 8.097], [1.002, 4.284, 5.384], [5.262, 9.753, 6.455], [1.362, 9.98, 6.263], [8.335, 0.04, 5.987], [10.143, 5.045, 5.878], [2.269, 1.805, 11.662], [5.351, 8.254, 5.832], [0.294, 5.342, 16.138], [9.234, 6.297, 13.065], [2.798, 0.661, 8.091], [9.493, 6.287, 15.75], [5.735, 5.999, 14.77], [4.3, 6.404, 15.427], [9.176, 7.733, 5.676], [5.084, 4.227, 6.618], [10.095, 8.07, 6.973], [2.203, 3.553, 6.209], [0.196, 9.522, 7.328], [6.27, 3.27, 6.05], [4.989, 9.603, 8.042], [4.211, 8.956, 11.359], [9.394, 0.018, 7.242], [9.09, 1.107, 10.218], [7.577, 2.966, 11.849], [2.123, 1.965, 5.904], [5.631, 5.251, 12.065], [5.454, 10.216, 19.764], [8.547, 8.521, 14.684], [6.756, 10.362, 6.326], [8.835, 9.25, 5.058], [3.124, 4.991, 10.126], [3.112, 9.56, 10.284], [10.26, 2.956, 8.7], [2.582, 0.539, 6.492], [6.294, 7.138, 6.549], [5.081, 10.087, 12.118], [7.734, 7.048, 5.868], [1.834, 3.385, 11.728], [8.018, 3.375, 10.329], [9.487, 7.226, 14.32], [5.844, 6.431, 13.185], [4.172, 4.62, 12.465], [1.581, 1.124, 10.333], [10.331, 5.324, 7.48], [6.536, 1.743, 12.202], [0.452, 5.041, 9.972], [8.831, 2.392, 9.248], [4.55, 1.188, 14.09], [3.7, 4.014, 5.801], [5.254, 8.12, 8.811], [3.869, 5.196, 18.66], [1.777, 7.407, 22.435], [5.274, 0.724, 23.962], [0.026, 1.038, 22.136], [5.273, 3.532, 23.9], [0.153, 2.354, 18.176], [8.777, 2.157, 22.43], [3.891, 0.226, 15.719], [8.777, 2.358, 16.538], [1.774, 0.725, 23.958], [3.302, 3.82, 19.901], [8.067, 10.273, 17.066], [5.278, 8.785, 23.908], [5.277, 7.408, 22.439], [10.08, 0.702, 14.65], [3.558, 7.844, 18.167], [3.527, 10.073, 23.534], [1.808, 7.706, 20.283], [0.028, 10.075, 23.532], [0.454, 7.939, 14.277], [3.526, 1.039, 22.142], [8.777, 5.972, 23.96], [5.272, 5.971, 23.962], [7.03, 8.816, 21.957], [1.801, 1.08, 18.537], [0.026, 6.291, 22.14], [8.898, 1.049, 18.332], [6.815, 4.757, 18.157], [1.775, 5.971, 23.956], [3.526, 6.292, 22.14], [1.773, 3.532, 23.895], [7.026, 6.292, 22.147], [0.003, 7.717, 18.214], [3.52, 3.561, 21.945], [0.024, 4.821, 23.524], [5.388, 9.446, 15.788], [0.026, 8.812, 21.954], [8.855, 2.348, 20.215], [0.013, 3.715, 19.753], [3.522, 4.821, 23.526], [5.275, 2.157, 22.433], [5.202, 1.625, 16.672], [2.581, 9.268, 15.273], [7.028, 10.074, 23.538], [7.017, 2.029, 18.522], [1.775, 2.156, 22.426], [5.038, 1.343, 18.621], [1.779, 8.783, 23.904], [8.775, 3.533, 23.899], [0.021, 3.562, 21.942], [7.164, 8.813, 16.121], [0.099, 2.214, 15.793], [0.048, 8.974, 19.763], [8.738, 7.627, 20.268], [7.024, 3.566, 21.947], [7.026, 1.042, 22.148], [8.778, 8.784, 23.912], [0.142, 10.329, 18.044], [3.349, 2.48, 18.445], [7.024, 4.822, 23.531], [7.212, 3.602, 19.819], [3.591, 8.981, 19.755], [7.034, 7.911, 18.068], [8.781, 0.726, 23.959], [7.028, 8.87, 19.895], [1.668, 2.363, 20.297], [5.243, 2.775, 20.231], [5.314, 7.682, 20.3], [6.873, 4.29, 12.397], [3.535, 8.815, 21.952], [1.586, 4.908, 19.966], [8.777, 7.411, 22.44], [8.838, 4.859, 19.895], [1.65, 6.187, 16.138], [9.031, 2.774, 12.607], [2.622, 7.243, 14.185], [5.196, 6.514, 17.618], [9.924, 0.809, 12.273], [10.29, 4.8, 11.953], [3.884, 1.816, 11.622], [6.766, 3.112, 16.412], [1.779, 1.162, 16.358], [1.768, 5.726, 12.534], [8.736, 6.364, 18.32], [1.898, 6.444, 18.403], [3.55, 10.475, 18.049], [0.514, 9.557, 15.798], [6.035, 4.448, 15.025], [0.366, 4.062, 15.137], [8.691, 10.132, 19.798], [10.492, 4.962, 17.728], [1.825, 10.152, 19.959]]}, "structure_after_r2SCAN": {"cell_angstrom": [10.5, 10.5, 29.0], "elements": "O O O O O Si O Si O O O O Si O Si O Si O Si O O O O Si O Si Si Si O Si O O O Si O Si Si O Si Si O O Si O O Si O Si O O O O O O O Si Si O O O O Si O O O O O O Si O O Si O Hf O O O O Hf Hf O O Hf O O Hf O O Hf O Hf O O O O O Hf O Hf O O O O O O O Hf O O O Hf Hf Hf O O Hf O Hf Hf O O O Hf Hf Hf O O O O O O Hf Hf Hf O O Hf O O O O O O Hf O O O Gd Dy Dy Gd O Gd O O Dy Gd O Dy O O O O O", "tags": "00010111010101100110000000010110111000000010110111001100010111111011110112222121121122112121222212112222122121122112121222111122211211121111121211111111111111111111", "positions_angstrom": [[1.98, 3.914, 7.798], [7.871, 2.614, 7.915], [5.545, 5.747, 6.419], [4.256, 6.838, 8.58], [4.013, 0.08, 5.839], [4.974, 1.244, 12.34], [5.659, 5.443, 10.328], [2.733, 4.848, 11.599], [9.98, 6.447, 5.038], [1.405, 1.304, 12.853], [4.756, 4.007, 8.187], [3.548, 8.007, 12.199], [0.583, 4.335, 8.527], [5.457, 8.386, 10.351], [4.462, 5.319, 9.208], [0.914, 9.46, 8.777], [7.845, 2.907, 6.3], [6.653, 7.155, 15.472], [2.103, 10.434, 9.351], [8.814, 4.104, 5.779], [8.344, 1.584, 5.465], [6.611, 7.559, 8.097], [1.002, 4.284, 5.384], [5.262, 9.753, 6.455], [1.362, 9.98, 6.263], [8.335, 0.04, 5.987], [10.143, 5.045, 5.878], [2.209, 1.888, 11.591], [5.351, 8.254, 5.832], [0.088, 5.542, 15.71], [9.092, 6.603, 12.682], [2.798, 0.661, 8.091], [9.343, 6.56, 15.341], [5.634, 6.342, 14.482], [4.219, 6.787, 15.146], [9.176, 7.733, 5.676], [5.084, 4.227, 6.618], [10.095, 8.07, 6.973], [2.203, 3.553, 6.209], [0.196, 9.522, 7.328], [6.27, 3.27, 6.05], [4.989, 9.603, 8.042], [4.279, 9.023, 11.263], [9.394, 0.018, 7.242], [8.992, 1.136, 10.187], [7.587, 3.01, 11.772], [2.123, 1.965, 5.904], [5.651, 5.295, 11.943], [5.337, 10.583, 19.331], [8.404, 8.828, 14.35], [6.756, 10.362, 6.326], [8.835, 9.25, 5.058], [3.115, 5.073, 10.052], [3.162, 9.626, 10.228], [10.26, 2.956, 8.7], [2.582, 0.539, 6.492], [6.294, 7.138, 6.549], [5.077, 10.169, 12.081], [7.734, 7.048, 5.868], [1.829, 3.464, 11.622], [8.112, 3.493, 10.302], [9.327, 7.534, 13.936], [5.853, 6.611, 12.888], [4.177, 4.685, 12.354], [1.457, 1.061, 10.368], [10.331, 5.324, 7.48], [6.461, 1.85, 12.004], [0.457, 5.069, 9.948], [8.825, 2.428, 9.227], [4.416, 1.461, 13.828], [3.7, 4.014, 5.801], [5.27, 8.14, 8.792], [3.763, 5.564, 18.266], [1.646, 7.812, 21.935], [5.144, 1.129, 23.462], [-0.104, 1.443, 21.636], [5.143, 3.936, 23.4], [0.045, 2.708, 17.696], [8.647, 2.562, 21.93], [3.697, 0.484, 15.41], [8.684, 2.505, 16.087], [1.644, 1.13, 23.458], [3.169, 4.162, 19.424], [7.67, 10.606, 16.914], [5.148, 9.189, 23.409], [5.147, 7.813, 21.939], [9.924, 0.723, 14.43], [3.413, 8.211, 17.728], [3.397, 10.478, 23.034], [1.644, 8.076, 19.809], [-0.102, 10.48, 23.032], [0.297, 8.242, 13.899], [3.396, 1.444, 21.642], [8.647, 6.377, 23.46], [5.142, 6.376, 23.462], [6.9, 9.221, 21.457], [1.667, 1.452, 18.107], [-0.104, 6.696, 21.64], [8.744, 1.42, 17.948], [6.702, 5.152, 17.742], [1.645, 6.376, 23.456], [3.396, 6.696, 21.64], [1.642, 3.936, 23.395], [6.896, 6.697, 21.647], [-0.122, 8.143, 17.643], [3.39, 3.966, 21.445], [-0.106, 5.225, 23.025], [5.208, 9.706, 15.438], [-0.104, 9.216, 21.454], [8.733, 2.735, 19.727], [-0.128, 4.085, 19.25], [3.392, 5.226, 23.026], [5.145, 2.562, 21.933], [5.073, 1.866, 16.286], [2.429, 9.476, 15.052], [6.897, 10.479, 23.038], [6.88, 2.444, 18.087], [1.645, 2.561, 21.926], [4.923, 1.702, 18.214], [1.649, 9.187, 23.404], [8.645, 3.938, 23.399], [-0.109, 3.967, 21.442], [6.997, 9.166, 15.751], [-0.01, 2.364, 15.32], [-0.093, 9.337, 19.292], [8.638, 8.01, 19.772], [6.894, 3.97, 21.447], [6.896, 1.447, 21.649], [8.648, 9.188, 23.412], [-0.048, 10.721, 17.652], [3.225, 2.819, 17.986], [6.894, 5.227, 23.031], [7.08, 4.017, 19.348], [3.463, 9.354, 19.288], [6.913, 8.242, 17.664], [8.651, 1.13, 23.46], [6.937, 9.302, 19.397], [1.532, 2.73, 19.824], [5.109, 3.15, 19.775], [5.198, 8.068, 19.816], [6.902, 4.347, 12.352], [3.405, 9.22, 21.452], [1.454, 5.241, 19.486], [8.647, 7.816, 21.94], [8.718, 5.234, 19.449], [1.48, 6.322, 15.716], [8.995, 2.723, 12.584], [2.472, 7.452, 13.915], [5.099, 6.891, 17.268], [9.918, 0.748, 12.136], [10.187, 4.895, 11.896], [3.808, 1.827, 11.356], [6.658, 3.298, 15.907], [1.686, 1.438, 15.971], [1.726, 5.799, 12.428], [8.576, 6.705, 17.843], [1.773, 6.773, 17.934], [3.423, 10.824, 17.674], [0.392, 9.655, 15.607], [5.817, 4.791, 14.786], [0.096, 4.271, 14.691], [8.599, 10.523, 19.448], [10.278, 5.245, 17.308], [1.672, 10.508, 19.499]]}, "notes_on_the_results": {"known_limit": "Where our DFT code holds a lanthanide's 4f shell in the core, it uses pslibrary's PAW files with an added f projector. That projector was set by agreement with VASP, so a repeat in VASP isn't wholly independent. "}, "run_times": ["melt and quench of 2 cells with the learned potential PET-MAD, 64 runs (164 atoms): 2,118 to 5,476 s each on 4 vCPUs (AMD EPYC, Intel Xeon).", "r²SCAN relaxation in VASP, 128 runs (164 atoms): 1,031 to 5,583 s each on 16 vCPUs (AMD EPYC, Intel Xeon).", "HSE06 single point in VASP, 4 runs (164 atoms): 1,487 to 2,239 s each on 16 vCPUs (AMD EPYC)."]}